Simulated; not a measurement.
{"formula": "Hg3Te2Se", "space_group": "Imm2", "property": "surface energy and work function", "of": {"face": "(0 1 1)", "terminations": ["half a plane of Hg, with Te at 0.37 Å beneath it as cut", "half a plane of Hg, with Te at 1.55 Å beneath it as cut"]}, "method": {"name": "r²SCAN+rVV10 on a slab", "program": "dft", "known_error": "In our r²SCAN tests, work functions were 0.2 eV too low on average and up to 0.7 (37 faces of 16 crystals), and five elements' mean surface energies within 21% of measurement; compounds' are untested."}, "notes": ["The surface stress is rough: in our test on one face of a metal, it went from 0.8 to 1.9 N/m with the mesh and the thickness.", "The cut leaves half of one plane on each side, and a face that ends in a whole plane can have very different values.", "The cut breaks 7.4 Hg–Te (2.81 to 2.83 Å) and 1.5 Hg–Se (2.66 Å) bonds per nm², for the two new faces together.", "The slab's two sides differ, so its energy and stress are their means, and any pair of numbers is in the order of the terminations.", "The slab is bare and stoichiometric. A learned potential (PET-OMat) chose its cut and starting positions, from which r²SCAN+rVV10 relaxed it, with its middle held. A reconstruction may have been missed, and no other thickness was tried.", "The values leave out spin–orbit coupling."], "caution": "Some of these results are doubtful; see the notes after them.", "structure": {"cell": {"a": 4.53, "b": 13.592, "c": 6.381}, "sites": [["Hg", "2a", 0, 0, 0], ["Hg", "4d", 0, 0.3414, 0.0251], ["Te", "4d", 0, 0.166, 0.2644], ["Se", "2b", 0, 0.5, 0.2698]], "relaxed_in": "r²SCAN+rVV10", "starting_structure": "a calculated one from the Alexandria database", "slab": {"atoms": 36, "thickness_A": 17.3, "surface_cell": {"a": 7.84, "b": 9.06, "gamma": 106.8}}}, "values": {"mean_surface_energy_J_per_m2": 0.43, "work_function_eV": [5.49, 3.8], "mean_tensile_surface_stress_averaged_over_directions_N_per_m": 0.3, "outer_atoms_move_out_from_slab_middle_A": [{"Hg": -1.31}, {"Hg": -1.21}]}, "ground_state": {"method": "r²SCAN+rVV10", "program": "dft", "energy_above_hull_meV_per_atom": 14, "magnetic_order": "none"}, "notes_on_the_results": {"notes": ["Relaxing moves Hg atoms by up to 1.4 Å, so the values are of a face that has rearranged, and may no longer end as it was cut.", "Another cut of this face gives 0.48 J/m², as the mean of its two sides.", "Another cut of this face gives 0.43 J/m², as the mean of its two sides.", "The remaining notes are on the crystal's structure and ground state.", "The ground state's bands, in r²SCAN+rVV10, touch or overlap only slightly, and that functional can close a real gap."]}, "run_times": {"this_property": ["The learned potential PET-OMat, first guess at the structure, which DFT may not use (6 atoms): 12 s on 4 vCPUs (AMD EPYC).", "The learned potential PET-OMat, screening and relaxations of candidate slabs, 3 runs (at most 112 atoms): from 25 s (1 face) to 6.7 min (14 faces) on 16 vCPUs, summing to 8.4 min.", "r²SCAN+rVV10 relaxation in a fixed cell (12 atoms, 48 k-points, cell with vacuum, 8 steps): 2.2 min on 4 vCPUs (Intel Xeon 6975P-C).", "r²SCAN+rVV10 relaxation in a fixed cell, 4 runs (cell with vacuum): from 2.7 min (36 atoms, 20 k-points, 7 steps) to 6.8 min (60 atoms, 12 k-points, 15 steps) on 16 vCPUs (AMD EPYC), summing to 15 min.", "r²SCAN+rVV10 relaxation in a fixed cell (60 atoms, 12 k-points, cell with vacuum, 6 steps): 10 s on one H100 GPU.", "r²SCAN+rVV10 single point, 2 runs (12 atoms): 68 s (108 k-points, cell with vacuum) and 3.4 min (567 k-points) on 4 vCPUs.", "r²SCAN+rVV10 single point, 7 runs: from 27 s (6 atoms, 1,080 k-points) to 7.2 min (60 atoms, 27 k-points, cell with vacuum) on 16 vCPUs, summing to 20 min.", "r²SCAN+rVV10 single point with band energies (60 atoms, 27 k-points, bands at 10 k-points, cell with vacuum): 10 s on one H100 GPU.", "Together these used 12 vCPU-hours and 20 s of an H100.", "These runs were for 6 cuts of its faces together."]}}